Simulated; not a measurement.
{"formula": "Ta3AsP6O24", "space_group": "R3", "property": "dielectric response", "method": {"name": "r²SCAN perturbation theory, at 0 K", "program": "dft", "known_error": "In our tests against measurements, in r²SCAN, electronic permittivities under 5, in transition metals' compounds, were typically 10% off (4 crystals), and static ones under 20 were 4% off (85, mostly measured at room temperature)."}, "notes": ["The indices and the reflectance, at normal incidence, hold well below the gap and above the vibrations, and the polarisability is by Clausius and Mossotti's relation. A single permittivity is a mean over directions, and the single index and the reflectance follow from the mean electronic permittivity. The principal indices are listed lowest first, and the birefringence is their spread.", "Tensors have x along a and y in the plane of a and b, and a Born tensor is that of the atom at its site's listed position, with a row for each direction of the field. An element's sites are numbered in the structure's order.", "The listed frequencies are harmonic, at Γ and transverse, with each degenerate set given once. Stability away from Γ wasn't calculated.", "The static permittivity is for a cell that keeps its shape, so it leaves out any part from a piezoelectric strain.", "The values leave out spin–orbit coupling.", "The remaining notes are on the crystal's structure and ground state.", "In a wide-gap oxide of Ti, V, Nb, Ta, Mo or W, the gap in r²SCAN is typically 0 to 15% below the measured edge of absorption, by our tests."], "values": {"static_permittivity": 17.8, "electronic_permittivity": 3.24, "ionic_permittivity": 14.6, "refractive_index": 1.8, "principal_refractive_indices": [1.783, 1.81, 1.81], "birefringence": 0.027, "reflectance_below_the_gap": 0.082, "electronic_polarisability_Å3_per_formula_unit": 49.3, "static_permittivity_tensor": [[18.8, 0, 0], [0, 18.8, 0], [0, 0, 15.9]], "electronic_permittivity_tensor": [[3.28, 0, 0], [0, 3.28, 0], [0, 0, 3.18]], "born_charges_e": [{"site": "Ta1", "mean": 6.8, "tensor": [[6.82, -0.72, 0], [0.72, 6.82, 0], [0, 0, 6.78]]}, {"site": "Ta2", "mean": 7.07, "tensor": [[7.11, -0.67, 0], [0.67, 7.11, 0], [0, 0, 6.99]]}, {"site": "Ta3", "mean": 6.88, "tensor": [[6.93, -0.24, 0], [0.24, 6.93, 0], [0, 0, 6.77]]}, {"site": "As", "mean": 5.27, "tensor": [[5.36, -0.32, 0], [0.32, 5.36, 0], [0, 0, 5.09]]}, {"site": "P1", "mean": 4.59, "tensor": [[4.23, 0.34, 0.26], [-0.72, 5.16, 0.24], [0.83, 1.19, 4.39]]}, {"site": "P2", "mean": 4.72, "tensor": [[5.14, 0.66, -0.29], [-0.39, 4.52, -0.7], [0.11, -1.28, 4.48]]}, {"site": "O1", "mean": -2.33, "tensor": [[-1.56, 0.73, -0.95], [0.82, -2.65, 1.59], [-0.93, 1.23, -2.78]]}, {"site": "O2", "mean": -2.21, "tensor": [[-1.51, 0.71, -0.89], [0.84, -2.44, 1.46], [-0.85, 1.22, -2.67]]}, {"site": "O3", "mean": -2.18, "tensor": [[-1.44, 0.58, 0.68], [0.69, -2.49, -1.46], [0.63, -1.44, -2.62]]}, {"site": "O4", "mean": -1.99, "tensor": [[-1.34, 0.65, 0.34], [0.96, -3.15, -0.92], [0.69, -1.21, -1.47]]}, {"site": "O5", "mean": -2.45, "tensor": [[-4.21, -0.48, 1.41], [-0.53, -1.27, 0.15], [1.89, 0.12, -1.88]]}, {"site": "O6", "mean": -2.38, "tensor": [[-1.42, -0.94, -0.5], [-1.12, -3.97, -1.35], [-0.72, -1.5, -1.76]]}, {"site": "O7", "mean": -2.05, "tensor": [[-2.68, -0.15, -1.57], [0.15, -1.06, 0.18], [-1.38, 0.03, -2.42]]}, {"site": "O8", "mean": -2.39, "tensor": [[-4.16, 0.48, -1.4], [0.57, -1.18, 0.24], [-1.82, 0.2, -1.82]]}], "infrared_active_frequencies_cm-1": [58, 60, 72, 110, 112, 121, 126, 135, 144, 145, 155, 171, 180, 182, 193, 205, 212, 216, 228, 232, 256, 264, 280, 284, 296, 306, 316, 331, 345, 366, 377, 400, 416, 417, 428, 429, 431, 458, 539, 541, 560, 561, 571, 585, 586, 598, 627, 628, 645, 654, 932, 933, 946, 959, 962, 977, 1049, 1054, 1068, 1072, 1080, 1111, 1152, 1206, 1219, 1259], "permittivity_that_each_adds": [2.92, 1.42, 1.8, 0.06, 0.1, 0.0, 0.14, 0.05, 0.01, 0.18, 0.03, 0.0, 0.42, 0.04, 0.28, 0.29, 1.3, 0.01, 0.68, 1.25, 0.43, 0.1, 0.06, 0.01, 0.3, 0.0, 0.56, 0.34, 0.1, 0.0, 0.11, 0.02, 0.01, 0.0, 0.01, 0.0, 0.0, 0.01, 0.04, 0.0, 0.02, 0.0, 0.01, 0.01, 0.0, 0.0, 0.0, 0.05, 0.0, 0.01, 0.52, 0.29, 0.13, 0.0, 0.05, 0.06, 0.03, 0.06, 0.02, 0.05, 0.04, 0.01, 0.07, 0.0, 0.01, 0.0], "other_optical_frequencies_cm-1": [], "highest_polar_longitudinal_frequency_cm-1": 1259}, "structure": {"cell": {"a": 8.644, "c": 22.398}, "sites": [["Ta", "3a", 0, 0, 0], ["Ta", "3a", 0, 0, 0.215], ["Ta", "3a", 0, 0, 0.4963], ["As", "3a", 0, 0, 0.7104], ["P", "9b", 0.008, 0.2812, 0.1056], ["P", "9b", 0.0532, 0.668, 0.2733], ["O", "9b", 0.0184, 0.1892, 0.1631], ["O", "9b", 0.0213, 0.8257, 0.5492], ["O", "9b", 0.0661, 0.2069, 0.0525], ["O", "9b", 0.0772, 0.2365, 0.7647], ["O", "9b", 0.1468, 0.6751, 0.9289], ["O", "9b", 0.1563, 0.4787, 0.1129], ["O", "9b", 0.1839, 0.735, 0.3245], ["O", "9b", 0.1796, 0.7286, 0.6195]], "relaxed_in": "r²SCAN", "starting_structure": "a guess, made by putting other elements into another crystal's structure, and relaxing or resizing it with learned potentials"}, "ground_state": {"method": "r²SCAN", "program": "dft", "energy_above_hull_meV_per_atom": 0, "magnetic_order": "none"}, "notes_on_the_results": {"notes": ["Of the 14.6 that the ions add to the mean permittivity, 2.92 comes from the vibration at 58 cm⁻¹ (kinetic energy 75% O and 14% As), 1.80 from that at 72 cm⁻¹ (66% O and 24% Ta) and 1.42 from that at 60 cm⁻¹ (65% O, 14% As and 12% Ta). The polar vibrations' mean frequency, weighted by what each adds and taken over inverse squares, is 91 cm⁻¹.", "The lowest optical vibration's kinetic energy is 75% O and 14% As, and the highest one's 63% O and 37% P."]}, "run_times": {"this_property": ["r²SCAN DFPT Γ-point phonons, permittivity and Born charges with their ground state (34 atoms, 25 k-points, further k-points of its own for the field's response): 1.7 min on 16 vCPUs (Intel Xeon)."]}}